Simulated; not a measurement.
{"formula": "Rb2TlIrO4", "space_group": "I-4m2", "property": "Mössbauer parameters", "of": {"nucleus": "193Ir"}, "method": {"name": "r²SCAN", "program": "dft", "known_error": "These runs use the DFT code's usual PAW data, as the ground state did."}, "notes": ["The hyperfine field rests on the calculated magnetic order, leaves out its orbital and dipolar parts, which can be as large, and isn't given as a value. It has hardly been tested at this nucleus, and may be several times off.", "Spin–orbit coupling is left out, which can move the gradients at and beside Tl and Ir. In our tests it moved some heavy elements' by next to nothing, and Bi's in Bi₂Se₃ by over half.", "The gradients are those of the magnetic state, whose order, uneven filling of the orbitals or slight distortion can give a site a gradient or an asymmetry that the structure's symmetry forbids.", "The gradient at Ir depends on how its open d shell is filled, which spin–orbit coupling, left out here, can change. In our tests on four salts of Fe with nearly degenerate d orbitals, the splittings were mostly 1.6 to 3 times too large.", "The remaining notes are on the crystal's structure and ground state.", "The magnetic orders were compared without spin–orbit coupling, which is strong on Ir, and can change which is lowest.", "r²SCAN can choose the wrong magnetic order, or give one to a crystal that really has none."], "caution": "The crystal's structure or ground state is in some doubt; see the notes after the results.", "values": {"sites": {"Ir": {"isomer_shift_mm_per_s": 2.73, "quadrupole_splitting_mm_per_s": 4.63, "Vzz_1e21_V_per_m2": 30.0, "asymmetry": 0, "Vzz_axis": "along c", "contact_hyperfine_field_T": null}}}, "structure": {"cell": {"a": 6.524, "c": 7.281}, "sites": [["Rb", "2a", 0, 0, 0], ["Rb", "2c", 0, 0.5, 0.25], ["Tl", "2b", 0, 0, 0.5], ["Ir", "2d", 0, 0.5, 0.75], ["O", "8h", 0.2991, 0.7991, 0.25]], "relaxed_in": "r²SCAN", "starting_structure": "a calculated one from the Alexandria database"}, "ground_state": {"method": "r²SCAN", "program": "dft", "energy_above_hull_meV_per_atom": 57, "magnetic_order": "ferromagnetic"}, "notes_on_the_results": {"notes": ["The parameters are for atoms at rest. Velocities are for the γ ray of 73 keV. The splitting has the sign of eQVzz, for the ground level's tabulated quadrupole moment Q of +751 mb (Stone, IAEA, INDC(NDS)-0833, 2021).", "At Ir the calculation gives a contact hyperfine field of −29.9 T, counted as positive along the crystal's net spin moment.", "By Löwdin's projections in the DFT code, Ir's d orbitals hold 6.86 electrons, and dxy + dx²−y² − (dxz + dyz)/2 − dz² is −1.12, with z along the axis of Vzz. These counts move charge from anions to cations, so they compare only between sites with like neighbours, and to about 0.03 electron. A positive imbalance makes Vzz more positive, but uneven p orbitals, which aren't counted, often outweigh it.", "The isomer shift is against Ir metal, from the density at the nucleus by a straight line that is fitted to the measured shifts of 7 sites. So few sites make the known error itself unsure, and five of them are complex ions, which we calculated in salts of our own choice.", "The remaining notes are on the crystal's structure and ground state.", "Without a U, the gap in r²SCAN of a compound with moments on an open d shell can be several times too narrow.", "We don't give the band gap with spin–orbit coupling, which is in doubt."]}, "run_times": {"this_property": ["r²SCAN single point with electric field gradients (8 atoms, 256 k-points, spin-polarised): 4.2 min on 4 vCPUs (Intel Xeon).", "r²SCAN single point (8 atoms, 256 k-points, spin-polarised): 47 s on 4 vCPUs (Intel Xeon).", "Together these used 20 vCPU-minutes."]}}